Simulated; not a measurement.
{"formula": "SrAg2SiF8", "space_group": "P2/m", "property": "band gap", "method": {"name": "HSE06, without phonons or spin–orbit coupling, but for the values that name the coupling", "program": "dft"}, "structure": {"cell": {"a": 4.364, "b": 7.034, "c": 5.58, "beta": 95.2}, "sites": [["Ag", "2i", 0, 0.2665, 0], ["Sr", "1g", 0.5, 0, 0.5], ["Si", "1h", 0.5, 0.5, 0.5], ["F", "2m", 0.0046, 0, 0.2576], ["F", "2n", 0.1741, 0.5, 0.3167], ["F", "4o", 0.3669, 0.3245, 0.6744]], "relaxed_in": "r²SCAN", "starting_structure": "a calculated one from the Alexandria database"}, "values": {"band_gap_eV": 4.08, "gap_type": "direct", "valence_top_at": "Γ", "conduction_bottom_at": "Γ", "least_direct_gap_eV": 4.08, "band_gap_with_spin_orbit_eV": 4.04}, "ground_state": {"method": "r²SCAN", "program": "dft", "energy_above_hull_meV_per_atom": 80, "band_gap_eV": 2.54, "magnetic_order": "none"}, "notes_on_the_results": {"notes": ["The gap with spin–orbit coupling is HSE06's, less the 0.04 eV that the coupling takes from the gap in r²SCAN on this structure."], "on_the_method": {"known_error": "In our tests on ten ionic halides to which it gave 4 to 6 eV, HSE06 was 1.1 to 2.6 eV narrower than the measured band gap."}}, "run_times": {"this_property": ["HSE06 single point with band energies (12 atoms, 60 k-points, bands at 6 k-points): 15 s on 16 vCPUs (AMD EPYC).", "r²SCAN+SOC single point with band energies (12 atoms, 60 k-points, with a search for the band edges over many further k-points): 10 s on 16 vCPUs (AMD EPYC).", "Together these used 6.7 vCPU-minutes.", "Of these, the runs added for a study of the band edges with spin–orbit coupling (methods run: r²SCAN+SOC) used 2.7 vCPU-minutes.", "A calculation may also rest on runs that weren't added for it."]}}